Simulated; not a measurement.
{"what": "The passage of one Cd atom through monolayer 1T-HfS₂ with one S vacancy in the upper face.", "series": ["Metals through monolayer 1T-HfS₂ with one S vacancy in the upper face (the metal changes)", "Cd through openings in monolayer 1T-HfS₂ (the opening changes)", "Cd through sheets with one chalcogen vacancy in the upper face (the sheet changes)"], "method": "Plane-wave PAW DFT in our DFT code, with a smooth cutoff about 390 eV, Gaussian smearing of 0.01 eV, a dipole correction and a search for lower electronic states at each minimum and top. Structures, and every value that names no other method, are from r²SCAN+rVV10 on Γ alone, at its own lattice constant. The values of HSE06+rVV10, rev-vdW-DF2, RPBE are single points at those structures, and not their own minima or saddles. HSE06's rVV10 has our DFT code's own fitted damping. RPBE has no dispersion. Each value under energies includes the change that r²SCAN+rVV10 gave on a Γ-centred 3×3 k-mesh. The periodic cell is neutral, with one guest, and the sheet free-standing, with no substrate, metal film or field. Energies are static, with no zero-point or thermal terms, and with collinear spin and no spin–orbit coupling.", "search": "The learned potential PET-MAD-S 1.6 proposed the structures: it dropped the atom on up to ten spots of each face (or of one, where they're alike) and put it at 16 random places in the sheet, all within 2.7 Å of the defect's middle, and relaxed 15 ways through, of which 1 had its minima relaxed in DFT. The minima and tops given here were then relaxed in r²SCAN+rVV10, with every atom free and the cell fixed, the tops by a climbing elastic band. The atom was also dropped into the widest channel in r²SCAN+rVV10 itself. The path is the lowest over all those hops, which may be joined through copies by symmetry. Hops that looked far lower than the highest weren't climbed. No path was tried on which the atom stays behind in place of one of the sheet's, so a lower route may exist.", "lab_check": "The barriers are unchecked, as we found no measured one for a metal's passage through a known opening. Against related measurements, mostly on supported sheets or bulk crystals, r²SCAN+rVV10 missed two of our marks. Taking a top under the free atom's energy plus 0.3 eV as passable, it gave 4 of 5 reported outcomes (3 of them inferred with DFT's help), but not the only one that was blocked, Au at bilayer silica. For K on graphene it gave a binding 46% (0.46 eV) stronger, and a height just over 7% lower, than those on graphite, against marks of 25% and 7%. It met our marks on 6 bond lengths in graphene's holes (1.2% off on average; 4 are EXAFS fits of N-doped carbon powders) and on adatoms' sites and magnetism (5 of 6 right, but not Co's site).", "known_errors": "The search can miss a lower path or minimum. A second one, with other random starts and twice the effort, moved 5 of 58 random cases' barriers by over 0.1 eV: one down by 0.4 eV (53%), and four up by 8 to 14%. Another learned potential led DFT to a barrier over 0.1 eV lower in 2 of 27 (by 4 to 5%), and to such a deeper minimum in 1 of 28 (by 7% of its binding). Cells about twice as large moved 10 barriers by 0.05 eV on average (1.5% of their mean, but 45% of the smallest), and their binding energies by up to 7%, though the cases that depend most on the k-mesh weren't among them. In 4 cases VASP, on the same structures, differed by up to 0.02 eV in the barrier (at most 8%) and up to 0.13 eV in the binding energy (29% of that one).", "definitions": "A minimum counts if the guest has pulled none of the sheet's atoms from its place and lies within 3.5 Å of the defect's axis, or else only where no other was found. A landing is the lowest such one that an atom dropped from that side relaxed into, which can lie within the sheet, or at which the proposed paths stopped at over 1.9 Å from the middle on that side, if the way from there has the same top. A barrier is the path's top over that landing, so it leaves out the energy to get away again afterwards. The binding energy is the free atom's and the empty sheet's, less that of the deepest minimum that counts, which needn't lie on the path. A height is over the sheet's middle plane, as that lies about the atom. The solid metal is hcp Cd.", "empty_sheet": {"cell": "Hf16S31", "unstrained_lattice_constant_A": 3.633, "faces_are_alike": false, "widest_straight_channel_radius_to_the_nuclei_A": 2.03, "cell_moment_muB": {"r²SCAN+rVV10": 0.0, "HSE06+rVV10": 0.0, "rev-vdW-DF2": 0.0, "RPBE": 0.0}, "highest_filled_and_lowest_empty_level_from_the_upper_vacuum_eV": {"r²SCAN+rVV10": [-5.13, -4.97], "HSE06+rVV10": [-5.17, -4.81]}, "about": "This is the lowest form that was found from starts near the plain cut. One whose atoms have hopped to other sites could be lower.", "largest_move_as_the_opening_relaxed_A": 0.41}, "free_atom_moment_muB": {"r²SCAN+rVV10": 0.0, "HSE06+rVV10": 0.0, "rev-vdW-DF2": 0.0, "RPBE": 0.0}, "energies": {"barrier_from_above_eV": {"r²SCAN+rVV10": 3.59, "HSE06+rVV10": 3.7, "rev-vdW-DF2": 3.59, "RPBE": 3.86}, "barrier_from_below_eV": {"r²SCAN+rVV10": 2.56, "HSE06+rVV10": 2.65, "rev-vdW-DF2": 2.78, "RPBE": 3.35}, "binding_energy_eV": {"r²SCAN+rVV10": 1.22, "HSE06+rVV10": 1.25, "rev-vdW-DF2": 0.96, "RPBE": 0.38}, "top_over_the_free_atom_eV": {"r²SCAN+rVV10": 2.37, "HSE06+rVV10": 2.45, "rev-vdW-DF2": 2.63, "RPBE": 3.48}, "deepest_minimum_over_the_solid_metal_eV": {"r²SCAN+rVV10": 0.11}, "top_over_the_solid_metal_eV": {"r²SCAN+rVV10": 3.7}, "deepest_minimum_over_an_adatom_on_the_perfect_sheet_eV": {"r²SCAN+rVV10": -0.98, "HSE06+rVV10": -1.03, "rev-vdW-DF2": -0.78, "RPBE": -0.55}, "top_over_an_adatom_on_the_perfect_sheet_eV": {"r²SCAN+rVV10": 2.61, "HSE06+rVV10": 2.67, "rev-vdW-DF2": 2.8, "RPBE": 3.3}}, "agreement": {"barrier_from_above": "The 4 functionals span 0.27 eV (8% of r²SCAN+rVV10's value), and agree on the sign.", "binding_energy": "The 4 functionals span 0.87 eV (71% of r²SCAN+rVV10's value), and agree on the sign.", "top_over_the_free_atom": "The 4 functionals span 1.11 eV (47% of r²SCAN+rVV10's value), and agree on the sign."}, "rates": {"about": "log₁₀ of the passages a second of an atom at the upper landing, by Arrhenius's law with an assumed, and not calculated, attempt frequency of 10¹³ per second. It leaves out getting away on the far side, and the atom's leaving by easier ways.", "at_100_C": {"r²SCAN+rVV10": -35.5, "HSE06+rVV10": -37.0, "rev-vdW-DF2": -35.5, "RPBE": -39.1, "spread_in_decades": 3.6}, "at_400_C": {"r²SCAN+rVV10": -13.9, "HSE06+rVV10": -14.7, "rev-vdW-DF2": -13.9, "RPBE": -15.9, "spread_in_decades": 2.0}}, "landing_from_above": {"height_A": 1.97, "nearest_neighbours_A": {"Hf": [3.15, 3.16, 3.16]}, "guest_hirshfeld_moment_muB": 0.0, "guest_bader_charge_e": 0.16, "largest_move_of_a_sheet_atom_A": 0.09, "cell_moment_muB": {"r²SCAN+rVV10": 0.0, "HSE06+rVV10": 0.0, "rev-vdW-DF2": 0.0, "RPBE": 0.0}, "highest_filled_and_lowest_empty_level_from_the_upper_vacuum_eV": {"r²SCAN+rVV10": [-4.8, -4.71], "HSE06+rVV10": [-4.82, -4.54]}}, "landing_from_below": {"height_A": -4.3, "nearest_neighbours_A": {"S": [3.61, 3.61, 3.61]}, "guest_hirshfeld_moment_muB": 0.0, "guest_bader_charge_e": 0.06, "largest_move_of_a_sheet_atom_A": 0.02, "cell_moment_muB": {"r²SCAN+rVV10": 0.0, "HSE06+rVV10": 0.0, "rev-vdW-DF2": 0.0, "RPBE": 0.0}, "highest_filled_and_lowest_empty_level_from_the_upper_vacuum_eV": {"r²SCAN+rVV10": [-5.13, -4.97], "HSE06+rVV10": [-5.16, -4.81]}}, "top_of_the_path": {"height_A": -0.45, "nearest_neighbours_A": {"S": [2.52, 2.55, 2.58], "Hf": [2.63, 2.64, 2.78]}, "guest_hirshfeld_moment_muB": 0.0, "guest_bader_charge_e": -0.02, "sheet_bonds_opened": ["Hf–S from 2.51 to 4.01 Å"], "largest_move_of_a_sheet_atom_A": 0.86, "cell_moment_muB": {"r²SCAN+rVV10": 0.0, "HSE06+rVV10": 0.0, "rev-vdW-DF2": 0.0, "RPBE": 0.0}, "about_the_moments": "On the finer k-mesh r²SCAN+rVV10 gives the cell 0.23 μB, so these moments, and the splitting of any levels, come partly from the coarser one.", "highest_filled_and_lowest_empty_level_from_the_upper_vacuum_eV": {"r²SCAN+rVV10": [-5.2, -5.04], "HSE06+rVV10": [-5.24, -4.9]}, "energy_of_bending_the_sheet_alone_eV": 2.54}, "path": {"about": "From above to below, in r²SCAN+rVV10, without the finer mesh. Energies count from the landing from above, and the images' include the smearing's entropy.", "steps": [{"minimum_eV": 0.0, "height_A": 1.97, "nearest_neighbours_A": {"Hf": [3.15, 3.16, 3.16]}}, {"hop": "climbed", "top_eV": 3.59, "images_height_A": [1.97, 1.64, 0.74, -0.45, -1.18, -1.97, -2.73, -3.61, -4.3], "images_eV": [0.0, 0.44, 2.46, 3.59, 3.39, 3.16, 2.37, 1.27, 1.08], "images_cell_moment_muB": [0.0, 0.0, 0.0, 0.0, 2.0, 2.0, 0.0, 0.0, 0.0]}, {"minimum_eV": 1.08, "height_A": -4.3, "nearest_neighbours_A": {"S": [3.61, 3.61, 3.61]}}], "crosses_this_far_from_the_axis_A": 0.4}, "structures": {"about": "Cartesian positions in Å, from r²SCAN+rVV10, of the guest and of 24 of the sheet's atoms about its way.", "cell": [[14.533, 0.0, 0.0], [-7.267, 12.586, 0.0], [0.0, 0.0, 17.0]], "empty": ["Hf -2.09 1.21 -0.27", "S -1.76 -1.01 -1.39", "Hf -3.67 4.26 0.06", "S -1.82 3.06 1.38", "S -3.79 2.19 -1.58", "Hf 0.00 -2.41 -0.27", "S 1.74 -3.10 1.38", "S 0.00 -4.37 -1.58", "Hf 2.09 1.21 -0.27", "S 3.56 0.04 1.38", "S 1.76 -1.01 -1.39", "Hf 0.00 4.20 0.01", "S 1.82 3.06 1.38", "S 0.00 2.03 -1.39", "S -1.83 5.25 -1.41", "Hf 3.64 -2.10 0.01", "S 3.79 2.19 -1.58", "Hf -5.52 1.04 0.06", "S -3.56 0.04 1.38", "S -5.46 -1.04 -1.41", "Hf -1.86 -5.30 0.06", "Hf -3.64 -2.10 0.01", "S -1.74 -3.10 1.38", "S -3.63 -4.21 -1.41"], "landing_from_above": ["Cd 0.00 0.00 1.86", "Hf -2.02 1.17 -0.27", "S -1.80 -1.04 -1.47", "Hf -3.65 4.25 0.07", "S -1.79 3.05 1.39", "S -3.77 2.18 -1.55", "Hf 0.00 -2.33 -0.27", "S 1.74 -3.08 1.39", "S 0.00 -4.35 -1.55", "Hf 2.02 1.16 -0.27", "S 3.53 0.03 1.39", "S 1.80 -1.04 -1.47", "Hf 0.00 4.22 -0.03", "S 1.79 3.05 1.39", "S 0.00 2.08 -1.46", "S -1.84 5.25 -1.41", "Hf 3.65 -2.11 -0.03", "S 3.77 2.18 -1.55", "Hf -5.50 1.04 0.07", "S -3.54 0.03 1.39", "S -5.46 -1.03 -1.41", "Hf -1.85 -5.29 0.07", "Hf -3.65 -2.11 -0.03", "S -1.74 -3.08 1.39", "S -3.62 -4.21 -1.41"], "landing_from_below": ["Cd 0.00 0.00 -4.38", "Hf -2.09 1.21 -0.25", "S -1.75 -1.01 -1.38", "Hf -3.67 4.26 0.06", "S -1.82 3.07 1.38", "S -3.78 2.18 -1.58", "Hf 0.00 -2.41 -0.25", "S 1.75 -3.11 1.38", "S 0.00 -4.36 -1.58", "Hf 2.09 1.21 -0.25", "S 3.56 0.04 1.38", "S 1.75 -1.01 -1.38", "Hf 0.00 4.20 0.01", "S 1.82 3.07 1.38", "S 0.00 2.02 -1.38", "S -1.82 5.25 -1.41", "Hf 3.64 -2.10 0.01", "S 3.78 2.18 -1.58", "Hf -5.52 1.04 0.06", "S -3.56 0.04 1.38", "S -5.46 -1.04 -1.41", "Hf -1.86 -5.30 0.06", "Hf -3.64 -2.10 0.01", "S -1.75 -3.11 1.38", "S -3.63 -4.20 -1.41"], "top_of_the_path": ["Cd -0.35 -0.11 -0.59", "Hf -2.09 1.62 0.36", "S -1.80 -1.59 -2.03", "Hf -3.72 4.39 0.20", "S -1.82 3.47 1.79", "S -3.65 2.25 -1.32", "Hf 0.03 -2.72 -0.63", "S 1.69 -3.11 1.20", "S 0.02 -4.76 -1.78", "Hf 2.02 1.25 -0.12", "S 3.51 0.00 1.38", "S 1.83 -1.02 -1.61", "Hf 0.03 4.38 0.18", "S 1.81 3.11 1.50", "S -0.16 2.34 -1.30", "S -1.85 5.29 -1.28", "Hf 3.62 -2.11 -0.08", "S 3.72 2.18 -1.51", "Hf -5.46 1.05 0.09", "S -3.52 -0.11 1.34", "S -5.46 -0.97 -1.47", "Hf -1.85 -5.40 -0.02", "Hf -3.53 -2.15 -0.30", "S -1.69 -3.13 1.12", "S -3.67 -4.36 -1.52"]}, "run_times": ["relaxation with r²SCAN+rVV10 in our DFT code (3 atoms): 8 s on 8 vCPUs (AMD EPYC).", "starting structures, relaxed by the learned potential PET-MAD-S 1.6 (47 atoms): 39 s on 4 vCPUs (AMD EPYC).", "r²SCAN+rVV10 relaxations in our DFT code, with searches for lower electronic states, 22 runs (47 to 48 atoms): 51 to 381 s each on 16 vCPUs (AMD EPYC, Intel Xeon).", "a search for resting places and paths, by the learned potential PET-MAD-S 1.6 (48 atoms): 178 s on 8 vCPUs (AMD EPYC).", "r²SCAN+rVV10 climbing elastic band in our DFT code, with a search for lower electronic states at its top (48 atoms): 1,792 s on 16 vCPUs (Intel Xeon 6975P-C).", "single points in our DFT code, with searches for lower electronic states, by r²SCAN+rVV10, rev-vdW-DF2, RPBE, 5 runs (1 to 48 atoms): 16 to 901 s each on 16 vCPUs (AMD EPYC, AMD EPYC 9755).", "HSE06+rVV10 single point in our DFT code, started from r²SCAN+rVV10's, with searches for lower electronic states, 4 runs (1 to 48 atoms): 13 to 83 s each on one H100.", "single points in our DFT code, with searches for lower electronic states, by r²SCAN+rVV10 (47 atoms): 105 s on 16 vCPUs (AMD EPYC 9755).", "HSE06+rVV10 single point in our DFT code, started from r²SCAN+rVV10's, with searches for lower electronic states (47 atoms): 39 s on one H200.", "r²SCAN+rVV10 relaxation of the solid metal in our DFT code (2 atoms): 7 s on 8 vCPUs (AMD EPYC)."]}